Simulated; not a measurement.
{"formula": "Sr2CaAl2P4", "space_group": "C2/m", "property": "Bader charges", "method": {"name": "r²SCAN, with Bader's analysis of the density", "program": "our DFT code", "known_error": "In our tests on over 100 crystals, our DFT code's and VASP's mean charges of an element differed by 0.01 e in the median, and by about 0.3 e at most, in perchlorates, where our DFT code's match a calculation with all the electrons."}, "notes": ["Sites are numbered by element in the order of the structure's list, and are given only where an element's atoms differ by 0.05 e or more.", "A Bader charge is not an oxidation state: in a salt it's usually smaller, and in an alloy it also counts how the atoms share the space.", "Our own script averages the atoms' charges, and gives any maximum of the density on a bond between two like atoms of a non-metal or metalloid to those atoms."], "values": {"mean_charges_e": {"Sr": 1.46, "Ca": 1.42, "Al": 2.12, "P": -2.14}, "charges_of_unlike_sites_e": {"P1": -2.24, "P2": -2.05}, "mean_basin_volumes_Å3": {"Sr": 20.2, "Ca": 13.2, "Al": 6.5, "P": 35.9}}, "structure": {"cell": {"a": 15.344, "b": 3.957, "c": 7.379, "beta": 110.17}, "sites": [["Sr", "4i", 0.1214, 0, 0.5407], ["Ca", "2a", 0, 0, 0], ["Al", "4i", 0.3286, 0, 0.0207], ["P", "4i", 0.2135, 0, 0.1871], ["P", "4i", 0.4729, 0, 0.2561]], "relaxed_in": "r²SCAN", "starting_structure": "a calculated one from the Alexandria database"}, "ground_state": {"method": "r²SCAN", "program": "our DFT code", "energy_above_hull_meV_per_atom": 49, "magnetic_order": "none"}, "notes_on_the_results": {"notes": ["The remaining notes are on the crystal's structure and ground state.", "At its size, the gap in r²SCAN is typically 20 to 40% too narrow, by our tests, and can be under half the real one."]}, "run_times": {"this_property": ["Our DFT code, r²SCAN single point with Bader charges (9 atoms, 200 k-points): 19 s on 4 vCPUs (AMD EPYC)."]}}